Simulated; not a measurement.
{"formula": "LaLuO2", "space_group": "R-3m", "property": "electric field gradients and quadrupole couplings", "method": {"name": "r²SCAN", "program": "dft", "known_error": "In our tests on 74 crystals, 83 quadrupole couplings of various elements lay typically 10% from the measured ones, and within 25% four times in five, though small ones can be far off."}, "notes": ["The gradients are for atoms at rest. Vzz is the tensor's principal value of largest size. A coupling is the size of eQVzz/h, for the isotope's tabulated quadrupole moment Q (Stone, IAEA, INDC(NDS)-0833, 2021).", "Spin–orbit coupling is left out, which can move the gradients at and beside Lu. In our tests it moved some heavy elements' by next to nothing, and Bi's in Bi₂Se₃ by over half."], "caution": "Some of these results are doubtful; see the notes after them.", "structure": {"cell": {"a": 3.396, "c": 18.075}, "sites": [["La", "3a", 0, 0, 0], ["Lu", "3b", 0, 0, 0.5], ["O", "6c", 0, 0, 0.229]], "relaxed_in": "r²SCAN", "starting_structure": "a calculated one from the Alexandria database"}, "values": {"sites": {"La": {"Vzz_1e21_V_per_m2": -11.3, "asymmetry": 0.0, "Vzz_axis": "along c", "isotope": "139La", "quadrupole_coupling_size_MHz": 56.3, "highest_NQR_line_MHz": 12.1}, "Lu": {"Vzz_1e21_V_per_m2": 13.6, "asymmetry": 0.0, "isotope": "175Lu", "quadrupole_coupling_size_MHz": 1144, "highest_NQR_line_MHz": 245}, "O": {"Vzz_1e21_V_per_m2": -0.54, "asymmetry": 0.0, "isotope": "17O", "quadrupole_coupling_size_MHz": 0.334, "highest_NQR_line_MHz": 0.1}}}, "ground_state": {"method": "r²SCAN", "program": "dft", "energy_above_hull_meV_per_atom": 65, "magnetic_order": "none"}, "notes_on_the_results": {"notes": ["At Lu and O, a coarser mesh of k-points may change the gradient by up to a quarter, or by 0.04 × 10²¹ V/m² where it is small."]}, "run_times": {"this_property": ["r²SCAN single point with electric field gradients (4 atoms, 19,652 k-points): 22 s on 16 vCPUs (AMD EPYC).", "r²SCAN single point with electric field gradients (4 atoms, 6,912 k-points): 35 s on 4 vCPUs (AMD EPYC).", "Together these used 8.2 vCPU-minutes."]}}